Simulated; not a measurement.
{"formula": "CaZn2Al2", "space_group": "I4/mmm", "property": "a calculation that gave no result", "of": {"calculation": "a search for hops in a learned potential", "settings": {"ion": "Al", "by": "vacancy"}}, "method": {"name": "a search for hops in a learned potential, for the crystal as relaxed in r²SCAN", "program": "UPET 0.3.1, and the DFT code"}, "structure": {"cell": {"a": 4.11, "c": 11.241}, "sites": [["Ca", "2a", 0, 0, 0], ["Zn", "4e", 0, 0, 0.3908], ["Al", "4d", 0, 0.5, 0.25]], "relaxed_in": "r²SCAN", "starting_structure": "a calculated one from the Materials Project"}, "ground_state": {"method": "r²SCAN", "program": "dft", "energy_above_hull_meV_per_atom": 0, "magnetic_order": "none"}, "notes_on_the_results": {"notes": ["No barrier is given for Al by vacancies, since the lowest path that was found between Al's own sites needs a hop of 2.91 Å, while Zn's lie 2.59 Å from them, so that a cycle of jumps through those, which isn't tried, may be lower. So DFT had no sound path to calculate. The search ran in the learned potential PET-MAD, in a supercell of 45 atoms that repeats every 10.4 Å, with the crystal's lattice held. The vacancy and its saddles were then relaxed again in a cell of 270 atoms (17.4 Å), whose energies are given. Energies are counted from the vacancy's lowest form. The hops are one of 2.91 Å along ⟨110⟩, with its saddle at 1.11 eV; one of 4.11 Å along a, at 2.18 eV; one of 5.62 Å along c, at 4.06 eV in the smaller cell. A saddle that is given only for the smaller cell couldn't be followed into the larger. As the potential relaxes them, without DFT, the hops that it followed to a saddle cross the crystal in the ab plane at 1.11 eV, which fails a check and may be far off. That figure doesn't count as a value. Every barrier, place, length and energy here, but the perfect crystal's, comes from structures that the learned potential relaxed and DFT didn't. Within one search, any second potential only recalculates the energies, with no atom moved, and its figures aren't given here."]}, "run_times": {"this_calculation": ["The learned potential PET-MAD, relaxations and nudged elastic bands for a vacancy's hops, then single points of the smaller cell in PET-OMat (44 atoms, at least 3 paths, minima and saddles relaxed again with 269 atoms): 4.8 min on 16 vCPUs (AMD EPYC)."]}}